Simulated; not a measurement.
{"formula": "Bi12SiO20", "space_group": "I23", "property": "relaxed structure and ground state", "method": {"name": "optB86b-vdW", "program": "VASP 6.6.1", "in_general": "The crystal is relaxed with density functional theory in VASP, a plane-wave PAW code, using optB86b-vdW, a nonlocal van der Waals functional, with spin. DFT starts from a learned potential's guess (PET-MAD or PET-OMat) where that lies near the starting structure, and from the starting structure too where the guess goes far. A few collinear magnetic orders are tried wherever a moment survives, and the relaxation keeps the starting symmetry unless such an order lowers it. All this is at 0 K, for perfectly ordered crystals, without zero-point energy, spin–orbit coupling or a Hubbard U. VASP gives the energies, forces and stresses, and our own optimiser moves the atoms and the cell, with the stress corrected for the finite cutoff.", "caveats": ["Spin–orbit coupling, which is left out, may narrow this gap. In our tests on 266 insulators with bismuth, pooled over methods from PBE and r²SCAN to hybrids and G₀W₀, it took 0.45 eV off the gap in the median, and up to 1.7."]}, "structure": {"cell": {"a": 10.122}, "sites": [["Bi", "24f", 0.0141, 0.1755, 0.3182], ["Si", "2a", 0, 0, 0], ["O", "8c", 0.1983, 0.1983, 0.1983], ["O", "8c", 0.4051, 0.4051, 0.4051], ["O", "24f", 0.0128, 0.3677, 0.7569]], "relaxed_in": "optB86b-vdW", "starting_structure": "a measured one from the Crystallography Open Database", "before_relaxation": {"space_group": "I23", "cell": {"a": 10.104}, "sites": [["Bi", "24f", 0.0159, 0.1757, 0.3173], ["Si", "2a", 0, 0, 0], ["O", "8c", 0.1965, 0.1965, 0.1965], ["O", "8c", 0.406, 0.406, 0.406], ["O", "24f", 0.0147, 0.3655, 0.7528]]}}, "values": {"volume_Å3_per_atom": 15.71, "density_g_per_cm3": 9.15, "formation_energy_eV_per_atom": -1.497, "band_gap_eV": 2.39, "least_direct_gap_eV": 2.69, "magnetic_order": "none"}, "measured": ["Measured at an unlisted temperature: a = 10.104 Å (Appl. Phys. A 74, S1016, 2002; COD 1533225). The relaxed volume is 0.5% larger. In the measured cell, the relaxed fractional coordinates put every atom within 0.06 Å of its measured place."], "notes_on_the_results": {"notes": ["Relaxed Bi₁₂SiO₂₀: space group I23, 33 atoms in the primitive cell, 15.71 Å³ per atom, 9.15 g/cm³", "Neighbours: Bi has 5 O (3 at 2.11 to 2.24 and 2 at 2.60 to 2.64 Å) [2 more O at 3.04 to 3.12 Å]. Si has 4 O at 1.66 Å [SiO₄ tetrahedron]. O1 has 3 Bi at 2.24 Å. O2 has 1 Si at 1.66 Å and 3 Bi at 2.64 Å. O3 has 3 Bi (1 at 2.11, 1 at 2.24 and 1 at 2.60 Å, the nearest two 117° apart). The shortest Bi–Bi distance is 3.56 Å and Bi–Si 3.68 Å.", "Formation energy: −1.497 eV per atom, from rhombohedral Bi (space group R-3m), Si (space group Fd-3m) and O₂ molecules.", "Magnetism: no moments survive from a start with parallel spins.", "Band gap (optB86b-vdW): 2.39 eV, indirect, from Γ to H. The least direct gap is 2.69 eV, at a point near k = (0.6, 0, 0). Spin–orbit coupling, which is left out, may narrow this gap. In our tests on 266 insulators with bismuth, pooled over methods from PBE and r²SCAN to hybrids and G₀W₀, it took 0.45 eV off the gap in the median, and up to 1.7. Here k is in the reciprocal axes of the conventional cell."]}, "run_times": {"this_calculation": ["The learned potential PET-MAD, first guess at the structure, which DFT may not use (33 atoms): 16 s on 4 vCPUs (AMD EPYC).", "VASP, optB86b-vdW single point (33 atoms, 2×2×2 k-mesh, spin-polarised, light settings): 2.7 min on 32 vCPUs (AMD EPYC).", "The learned potential PET-OMat, finite-difference Hessian to precondition DFT's relaxation, 2 runs (33 atoms): 10 s each on 4 vCPUs (AMD EPYC).", "VASP, optB86b-vdW relaxation, 2 runs (33 atoms): 5.3 min (2×2×2 k-mesh, 4 steps) and 7.1 min (4×4×4 k-mesh, 3 steps) on 32 vCPUs (Intel Xeon).", "VASP, optB86b-vdW single point with band energies (33 atoms, 3×3×3 k-mesh, bands at 62 k-points): 9.9 min on 32 vCPUs (Intel Xeon).", "Together these used 13 vCPU-hours."]}}